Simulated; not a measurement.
{"formula": "AgAlSnTe4", "space_group": "I-4", "property": "electronic permittivity and Born charges", "method": {"name": "HSE06 perturbation theory, with the ions held, on the structure from r²SCAN+rVV10", "program": "dft", "known_error": "In our tests of HSE06 on 19 crystals without moments, the electronic permittivity was typically 2% from the measured one, and at worst 35% too low."}, "notes": ["The indices and the reflectance, at normal incidence, hold well below the gap and above the vibrations, and the polarisability is by Clausius and Mossotti's relation. A single permittivity is a mean over directions, and the single index and the reflectance follow from the mean electronic permittivity. The principal indices are listed lowest first, and the birefringence is their spread.", "Tensors have x along a and y in the plane of a and b, and a Born tensor is that of the atom at its site's listed position, with a row for each direction of the field.", "The structure's stability wasn't tested in HSE06.", "The values leave out spin–orbit coupling.", "The remaining notes are on the crystal's structure and ground state.", "r²SCAN+rVV10 puts Cu's and Ag's filled d levels too high, so such a compound's gap is typically 0.6 to 1.1 eV too narrow, and can close.", "With spin–orbit coupling a gap in r²SCAN+rVV10 is usually too narrow, so it needn't be nearer the real one than the gap without."], "caution": "Some of these results are doubtful; see the notes after them.", "structure": {"cell": {"a": 6.252, "c": 11.812}, "sites": [["Ag", "2a", 0, 0, 0], ["Al", "2c", 0, 0.5, 0.25], ["Sn", "2b", 0, 0, 0.5], ["Te", "8g", 0.2382, 0.2608, 0.6424]], "relaxed_in": "r²SCAN+rVV10", "starting_structure": "a calculated one, made by putting other elements into a structure from the Materials Project or the Crystallography Open Database and relaxing it with the learned potential PET-OMat"}, "values": {"electronic_permittivity": 8.75, "refractive_index": 2.96, "principal_refractive_indices": [2.943, 2.943, 2.989], "birefringence": 0.046, "reflectance_below_the_gap": 0.245, "electronic_polarisability_Å3_per_formula_unit": 39.7, "electronic_permittivity_tensor": [[8.66, 0, 0], [0, 8.66, 0], [0, 0, 8.93]], "born_charges_e": [{"site": "Ag", "mean": 1.04, "tensor": [[1.07, -0.03, 0], [0.03, 1.07, 0], [0, 0, 0.98]]}, {"site": "Al", "mean": 2.44, "tensor": [[2.38, -0.72, 0], [0.72, 2.38, 0], [0, 0, 2.56]]}, {"site": "Sn", "mean": 2.72, "tensor": [[2.59, 0.43, 0], [-0.43, 2.59, 0], [0, 0, 2.99]]}, {"site": "Te", "mean": -1.55, "tensor": [[-1.89, -0.03, -0.39], [-0.18, -1.13, 0.34], [-0.37, 0.72, -1.63]]}]}, "ground_state": {"method": "r²SCAN+rVV10", "program": "dft", "energy_above_hull_meV_per_atom": 8, "magnetic_order": "none"}, "notes_on_the_results": {"notes": ["Those differ slightly, which adds to the error of any difference between the runs, and can by itself fail a check.", "The field's first k-mesh was too coarse, so HSE06's response is from a finer one.", "Where the gap without exact exchange is narrow or closed, as it is here, HSE06's electronic permittivity can be far off."]}, "run_times": {"this_property": ["HSE06 single point (7 atoms, 32 k-points): 15 s on 16 vCPUs (AMD EPYC).", "HSE06 DFPT permittivity and Born charges with their ground state (7 atoms, 32 k-points): 11 min on 16 vCPUs (AMD EPYC).", "r²SCAN DFPT permittivity and Born charges with their ground state (7 atoms, 32 k-points): 2.1 min on 4 vCPUs (AMD EPYC).", "r²SCAN DFPT permittivity and Born charges with their ground state (7 atoms, 5×5×5 k-mesh, 7×7×7 k-mesh for the density and further k-points of its own for the field's response): 50 s on 16 vCPUs (AMD EPYC).", "HSE06 DFPT permittivity and Born charges with their ground state (7 atoms, 128 k-points, further k-points of its own for the field's response): 2.9 min on 32 vCPUs (AMD EPYC).", "Together these used 4.8 vCPU-hours."]}}